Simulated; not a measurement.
{"material": "amorphous Ge₂₀Te₄₉Se₃₁", "family": "selector and phase-change alloys", "design": {"base": "Te", "second": "Ge", "second_percent": 20, "third": "Se", "third_percent": 31, "fourth": null, "fourth_percent": 0}, "nominal_atomic_percent": {"Ge": 20.0, "Se": 31.0, "Te": 49.0}, "method": "A learned potential (a NEP) cooled 6 melts of about 100 atoms (starting temperature 1200 K) at 0.7 K/ps, under 0.3 GPa, and another, PET-MAD, annealed them. r²SCAN+rVV10 then relaxed each glass's atoms and volume at 0 K. The melts were cooled under a load, which was chosen to bring six trial glasses near their measured densities. So fast a quench leaves more disorder than a real glass has, and the composition may really crystallise or unmix. VASP then calculated the cells in r²SCAN+rVV10 at one k-point, without spin. A cell counts as relaxed if no force is over 0.15 eV/Å. A learned potential proposes how the ions follow a strain or a field, and directions in which it slides are pinned. That can leave one cell's modulus a fifth too high. The moduli are Voigt's averages, an upper bound. Neighbours are counted within 0.4 Å of the sum of their covalent radii but not across four-membered rings, and their means are over the atoms. The mean bond length averages each kind of bond's median. The formation energy is from the elements' crystals and molecules, whose runs had their own cutoff and k-meshes, with no correction. The electrons' responses are plain r²SCAN's. The spectrum is of independent electrons on a finer mesh, with the empty bands raised by HSE06's shift. Tauc's line is fitted where α is 100,000 to 400,000 per cm. The index is at 1550 nm, from that spectrum alone. The index leaves out the defects' absorption, below the Tauc gap or under 0.25 eV in r²SCAN. A nearly gapless cell's index can be a fifth from the others'.", "check_against_measurements": {"summary": "Against measurements on chalcogenide films and glasses, this method's mean error, and its root-mean-square error in a change, were: density 3% low and 4% (32 cases, and 1 with no value); Young's modulus 14% low and 20% (32 cases); index 7% high and 11% (18 cases); dielectric constant κ 4% high and 24% (8 cases, and 2 with no value); Tauc gap 22% low and 29% (27 cases). Over amorphous materials of all sorts, they were 1% high and 2% for 50 bond lengths, and 1% high and 13% for 53 coordination numbers. Between like materials the Tauc gap did no better than predicting no change. There were too few cases to judge dielectric constant κ. No formation energy or thermal conductivity was compared.", "properties": {"density": {"bar": "met", "least_change_taken_as_resolved": "10%"}, "Young's modulus": {"bar": "missed, with an error in a change of 20%, against a bar of 13% and 44% for predicting no change", "least_change_taken_as_resolved": "22%"}, "refractive index": {"bar": "missed, with an error in a change of 11%, against a bar of 3.5% and 22% for predicting no change", "least_change_taken_as_resolved": "13%"}, "mean bond length": {"bar": "missed, with an error in a change of 2.7% among films, against a bar of 2% and 22% for predicting no change", "least_change_taken_as_resolved": "4%"}, "mean coordination number": {"bar": "missed, with an error in a change of 13% (15% among films), against a bar of 10% and 69% for predicting no change", "least_change_taken_as_resolved": "17%"}}, "failed": {"Tauc gap, between like materials": "an error in a change of 29%, against a bar of 9% and 24% for predicting no change"}}, "remarks": ["Tauc's line is fitted to the cells' mean r²SCAN spectrum of independent electrons, raised by that much, where α is 100,000 to 400,000 cm⁻¹."], "density_g_per_cm3": {"mean": 5.022, "standard_error": 0.029, "cells": 6}, "youngs_modulus_gpa": {"mean": 17.963, "standard_error": 0.637, "cells": 6}, "refractive_index": {"mean": 3.657, "standard_error": 0.089, "cells": 4}, "static_dielectric_constant": {"mean": 20.216, "standard_error": 1.622, "cells": 3}, "tauc_gap_ev": {"mean": 0.752, "standard_error": 0.06, "cells": 4}, "mean_coordination": {"mean": 2.483, "standard_error": 0.012, "cells": 6}, "mean_bond_length_angstrom": {"mean": 2.574, "standard_error": 0.003, "cells": 6}, "formation_energy_ev_per_atom": {"mean": -0.032, "standard_error": 0.004, "cells": 6}, "reuss_lower_bound_on_youngs_modulus_gpa": 15.902, "neighbours": {"Ge": {"Ge": {"number": 0.05, "median_distance_angstrom": 2.499}, "Se": {"number": 2.642, "median_distance_angstrom": 2.388}, "Te": {"number": 1.292, "median_distance_angstrom": 2.618}}, "Se": {"Ge": {"number": 1.704, "median_distance_angstrom": 2.388}, "Te": {"number": 0.306, "median_distance_angstrom": 2.583}}, "Te": {"Ge": {"number": 0.527, "median_distance_angstrom": 2.618}, "Se": {"number": 0.194, "median_distance_angstrom": 2.583}, "Te": {"number": 1.449, "median_distance_angstrom": 2.817}}}, "spectrum": {"note": "Near and below the gap it includes the defect states that so fast a quench leaves.", "photon_energy_ev": [0.3, 0.8, 1.3, 1.8, 2.3, 2.8, 3.3, 3.8], "epsilon_2": [0.0, 0.223, 4.852, 8.963, 11.139, 11.899, 10.538, 8.675]}, "notes_on_the_results": {"remarks": ["Cell 1 gave no response to a field. Its Born charges missed their sum rule by over 0.1 e an atom, as a stalled run's can, and it is left out.", "HSE06's highest filled and lowest empty levels at Γ, which may be a defect's, lie 1.00, 0.94, 1.03, 1.04 eV apart in the cells. It puts the six levels on each side of the gap 0.40 eV further apart, on average, than r²SCAN does.", "The cells' own indices are 3.537, 3.616, 3.908, 3.554, and those cells' mean density is 5.036 g/cm³.", "These cells' mean spectrum absorbs at the index's wavelength (α is about 2,000 cm⁻¹), so that figure is the real part."]}, "run_times": ["melt and quench on a learned NEP in LAMMPS, and an anneal on PET-MAD-S 1.6, 6 runs (100 atoms): 1,038 to 1,452 s each on 4 vCPUs (AMD EPYC).", "r²SCAN+rVV10 relaxation in VASP, 6 runs (100 atoms): 793 to 1,789 s each on 16 vCPUs (AMD EPYC, Intel Xeon).", "r²SCAN response to a field in VASP, 4 runs (100 atoms): 2,061 to 7,179 s each on 16 vCPUs (AMD EPYC, Intel Xeon).", "r²SCAN+rVV10 elastic constants in VASP, 6 runs (100 atoms): 898 to 1,636 s each on 16 vCPUs (AMD EPYC, Intel Xeon).", "HSE06 levels in VASP, 4 runs (100 atoms): 218 to 324 s each on 16 vCPUs (AMD EPYC).", "r²SCAN optical spectrum in VASP, 4 runs (100 atoms): 491 to 1,853 s each on 16 vCPUs (AMD EPYC).", "r²SCAN+rVV10 force constants in VASP, 3 runs (100 atoms): 580 to 1,165 s each on 16 vCPUs (AMD EPYC, Intel Xeon)."]}